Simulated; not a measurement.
{"formula": "ScAsS", "space_group": "P4/nmm", "property": "orbital make-up of the electronic states", "method": {"name": "r²SCAN, with Löwdin's projections of the states", "program": "our DFT code", "known_error": "In our tests on 61 crystals, our DFT code and VASP agreed within 0.05 eV on a centre and 1 point on a share nine times in ten, but another choice of orbitals often changes a share by 10 to 60% of itself, and typically moves a centre by 0.1 eV, or by 0.3 for an early metal's d and 0.7 for a metal's p."}, "notes": ["Our DFT code projects the states on free atoms' orbitals, made orthogonal by Löwdin's method, and our own script averages over energy, so counts and shares are approximate.", "A shell's centre is the mean energy of the middle 80% of its filled states, over all its element's atoms, and its marks are the means around their 10% and 90% points. Its count includes its share of the bonds, so a formally empty shell has one too.", "Energies are from the Fermi level, and states are counted down to −17 eV. A shell may have gaps between its marks, so its centre is a mean and needn't be a level. Weight in a distant band can pull a mark far out, and the centre too.", "Densities of states are of both spins, and are converged to about 5%, except beside narrow peaks and in dips. Those at the Fermi level are averaged over about 0.1 eV, so beside a steep edge they take in its tail.", "The rest of the states lies in shells that aren't named, such as most elements' outer s, or in no orbital, as between the atoms. Most metals' empty p shells aren't projected on, so their neighbours' counts and shares take in part of that weight.", "The d shell of Sc is wide enough to take in part of the neighbours' states, so its weight in the filled states and at the Fermi level can be too high."], "caution": "Some of these results are doubtful; see the notes after them.", "values": {"filled_shells": {"Sc 3d": {"electrons_per_atom": 1.7, "centre_eV": null, "lower_mark_eV": null, "upper_mark_eV": -0.9}, "As 4s": {"electrons_per_atom": 1.7, "centre_eV": -10.98, "lower_mark_eV": -14.2, "upper_mark_eV": -4.4}, "As 4p": {"electrons_per_atom": 3.5, "centre_eV": null, "lower_mark_eV": null, "upper_mark_eV": -1.0}, "S 3p": {"electrons_per_atom": 4.8, "centre_eV": -3.36, "lower_mark_eV": -5.2, "upper_mark_eV": -1.5}}, "states_at_the_fermi_level_per_eV_per_atom": 0.076, "mean_states_per_eV_per_atom_in_ranges_from_the_fermi_level": {"−1.5 to 0 eV": 0.32, "−0.3 to 0 eV": 0.065, "0 to 0.3 eV": 0.042, "0 to 1.5 eV": 0.14}, "shares_at_the_fermi_level_percent": {"As 4p": 60, "As 4s": 16, "Sc 3d": 15, "S 3p": 5, "the rest": 4}, "states_at_the_fermi_level_per_eV_per_atom_of_its_element": {"Sc 3d": 0.034, "As 4s": 0.037, "As 4p": 0.14, "S 3p": 0.011}}, "structure": {"origin_choice": 2, "cell": {"a": 3.678, "c": 8.068}, "sites": [["Sc", "2c", 0.25, 0.25, 0.2925], ["As", "2a", 0.75, 0.25, 0], ["S", "2c", 0.25, 0.25, 0.6239]], "relaxed_in": "r²SCAN", "starting_structure": "a calculated one from the Alexandria database"}, "ground_state": {"method": "r²SCAN", "program": "our DFT code", "energy_above_hull_meV_per_atom": 59, "magnetic_order": "none"}, "notes_on_the_results": {"notes": ["Part of Sc 3d lies far down, among the s bands, which pull its lower mark down to −9.5 eV, and can pull its centre too, which comes out at −3.14 eV, so neither is given as a value.", "Part of As 4p lies far down, among the s bands, which pull its lower mark down to −9.3 eV, and can pull its centre too, which comes out at −3.75 eV, so neither is given as a value.", "Averaged over about 0.1 eV, the curve that gives the ranges' means has 0.026 at its own Fermi level, so the figures at the Fermi level depend much on how the states are smeared and sampled.", "Within 1.5 eV of the Fermi level the density of states, per eV and atom and averaged over about 0.1 eV, is highest (0.68) at the lower end of that range. Within 1.5 eV of the Fermi level it is lowest (0.026) at +0.05 eV."]}, "run_times": {"this_property": ["Our DFT code, r²SCAN single point with density of states (6 atoms, 256 k-points, 2,592-point k-mesh for the density of states): 27 s on 4 vCPUs (AMD EPYC)."]}}